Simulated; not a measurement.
{"formula": "TaCo6Zn5", "space_group": "Cmmm", "property": "relaxed structure and formation energy", "method": {"name": "r²SCAN", "program": "dft", "known_error": "On magnetic metals in our tests, it missed measured formation enthalpies by 0.08 eV per atom and volumes by 2% on average. Its competing phases and elements may have used any of our builds. Put on one zero, their energies agreed within 0.13 meV per atom in nine of ten, but about one magnetic run in fifty ended in another state."}, "notes": ["A learned potential took the relaxation's first steps, and DFT finished it. No distortion of lower symmetry was looked for, except any that an order of spins or orbitals brings, so the crystal may be unstable against one.", "The values with spin–orbit coupling rest on a further run, with no atom moved and the spins started along c. All the others leave it out.", "The hull is built from a list of measured and predicted phases of these elements, in the same method. Most of those were relaxed by a learned potential and then loosely by DFT, which in a few left the potential's cell as it was.", "In our tests the cohesive energies of 22 transition metals missed by 0.4 eV per atom on average, and a compound carries its elements' errors in proportion.", "The states at the Fermi level are averaged over about 0.1 eV.", "A label such as Co1 counts that element's sites, in the structure's order.", "The formation energy is relative to bcc Ta, ferromagnetic fcc Co (lower in r²SCAN than its usual form) and hcp Zn.", "Our list of phases has no other structure of this formula, so none was compared.", "r²SCAN puts the magnetic metals Cr, Fe and Co too low in energy beside many of their compounds, so one that has been made can seem unstable, most of all where that element is among its competing phases. In our tests, the formation energies of CoSb, Co₂P, Zr₂Co, HfCo₂, FeGe, FeSi and Cr₃Si lay about 0.1 to 0.2 eV per atom above measured ones, but those of Pt's alloys with Cr or Fe (CrPt₃, FePt, FePt₃ and Fe₃Pt) lay about as far below.", "r²SCAN can give a metal moments that are too large, or that the real one lacks, and can choose the wrong order."], "structure": {"cell": {"a": 4.12, "b": 12.351, "c": 5.747}, "sites": [["Ta", "2a", 0, 0, 0], ["Co", "4l", 0, 0.5, 0.2517], ["Co", "8n", 0, 0.1683, 0.254], ["Zn", "2d", 0, 0, 0.5], ["Zn", "4i", 0, 0.3336, 0], ["Zn", "4j", 0, 0.3366, 0.5]], "relaxed_in": "r²SCAN", "before_relaxation": {"source": "a calculated one from the Alexandria database", "space_group": "Cmmm", "cell": {"a": 4.1, "b": 12.277, "c": 5.823}, "sites": [["Ta", "2a", 0, 0, 0], ["Co", "4l", 0, 0.5, 0.2529], ["Co", "8n", 0, 0.1668, 0.2521], ["Zn", "2d", 0, 0, 0.5], ["Zn", "4i", 0, 0.3319, 0], ["Zn", "4j", 0, 0.3336, 0.5]]}}, "values": {"formation_energy_eV_per_atom": -0.01, "energy_above_hull_meV_per_atom": 101, "cohesive_energy_eV_per_atom": 3.65, "band_gap_eV": 0.0, "states_at_fermi_level_per_eV_per_atom": 0.46, "unenhanced_sommerfeld_coefficient_mJ_per_K2_per_mol_of_atoms": 1.09, "density_g_per_cm3": 9.78, "volume_Å3_per_atom": 12.18, "magnetic_order": "antiferromagnetic", "kind_of_order_is_decided_in_this_method": true, "net_moment_μB_per_formula_unit": 0.0, "formation_energy_with_spin_orbit_eV_per_atom": -0.011, "band_gap_with_spin_orbit_eV": 0.0, "states_at_fermi_level_with_spin_orbit_per_eV_per_atom": 0.46, "dimensions_of_bonding": 3, "is_polar": false, "nearest_neighbours_Å": {"Co–Zn": 2.47, "Ta–Co": 2.52}, "neighbours": {"Ta": "8 Co (4 at 2.52 and 4 at 2.54 Å) and 6 Zn (2 at 2.87 and 4 at 2.91 Å)", "Co1": "6 Zn (2 at 2.47 and 4 at 2.51 Å), 2 Ta at 2.52 Å and 6 Co (1 at 2.85, 1 at 2.89 and 4 at 2.93 Å)", "Co2": "7 Zn (2 at 2.50, 3 at 2.51 and 2 at 2.52 Å), 1 Ta at 2.54 Å and 6 Co at 2.83 to 2.93 Å", "Zn1": "8 Co at 2.51 Å, 2 Ta at 2.87 Å and 4 Zn at 2.88 Å", "Zn2": "8 Co (4 at 2.51 and 4 at 2.52 Å), 4 Zn (2 at 2.87 and 2 at 2.92 Å) and 2 Ta at 2.91 Å", "Zn3": "8 Co (2 at 2.47, 4 at 2.50 and 2 at 2.51 Å) and 6 Zn (2 at 2.87, 2 at 2.88 and 2 at 2.97 Å)"}, "lowest_mixture_of_other_formulas": [{"formula": "Co2Zn3", "space_group": "P4_132", "share_of_atoms": 0.556, "formation_energy_eV_per_atom": -0.069, "structure_is_from": "our own calculations"}, {"formula": "TaCo2Zn", "space_group": "Fm-3m", "share_of_atoms": 0.333, "formation_energy_eV_per_atom": -0.216, "structure_is_from": "the Materials Project"}, {"formula": "Co", "share_of_atoms": 0.111}], "energy_above_that_mixture_meV_per_atom": 101}, "run_times": {"relaxation_and_ground_state": ["The learned potential PET-OMat, first guess at the structure, which DFT may not use (12 atoms): 10 s on 4 vCPUs (AMD EPYC).", "r²SCAN single point, 2 runs (12 atoms): 16 s (320 k-points, light settings) and 48 s (72 k-points, spin-polarised) on 4 vCPUs.", "r²SCAN single point, 53 runs (spin-polarised): from 8 s (12 atoms, 320 k-points, light settings) to 72 s (24 atoms, 400 k-points) on 16 vCPUs, summing to 24 min.", "r²SCAN relaxation, 2 runs (12 atoms, 270 k-points, spin-polarised): 4.2 min (5 steps) and 17 min (13 steps) on 16 vCPUs.", "r²SCAN relaxation, with its SCF unconverged (12 atoms, 270 k-points, spin-polarised): 95 s on 16 vCPUs (AMD EPYC).", "r²SCAN relaxation, 12 runs (spin-polarised): from 20 s (24 atoms, 140 k-points, 2 steps) to 3.3 min (24 atoms, 120 k-points, 16 steps) on 16 vCPUs, summing to 11 min.", "r²SCAN single point with band energies (24 atoms, 400 k-points, bands at 156 k-points, spin-polarised): 69 s on 16 vCPUs (AMD EPYC).", "r²SCAN single point with density of states (24 atoms, 64 k-points, 512-point k-mesh for the density of states, spin-polarised): 36 s on 16 vCPUs (AMD EPYC).", "r²SCAN+SOC single point with density of states (24 atoms, 64 k-points, 512-point k-mesh for the density of states): 2.0 min on 16 vCPUs (AMD EPYC).", "Together these used 16 vCPU-hours."]}}